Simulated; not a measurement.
{"formula": "YSc2Se4", "space_group": "Cmcm", "property": "Bader charges", "method": {"name": "r²SCAN, with Bader's analysis of the density", "program": "our DFT code", "known_error": "In our tests on over 100 crystals, our DFT code's and VASP's mean charges of an element differed by 0.01 e in the median, and by about 0.3 e at most, in perchlorates, where our DFT code's match a calculation with all the electrons."}, "notes": ["Sites are numbered by element in the order of the structure's list, and are given only where an element's atoms differ by 0.05 e or more.", "A Bader charge is not an oxidation state: in a salt it's usually smaller, and in an alloy it also counts how the atoms share the space.", "Our own script averages the atoms' charges, and gives any maximum of the density on a bond between two like atoms of a non-metal or metalloid to those atoms.", "Electrons between the atoms, as in an electride, count as an atom's unless the density has a maximum there."], "caution": "The crystal's structure or ground state is in some doubt; see the notes after the results.", "values": {"mean_charges_e": {"Y": 1.94, "Sc": 1.72, "Se": -1.34}, "charges_of_unlike_sites_e": {"Se1": -1.37, "Se2": -1.3, "Se3": -1.35}, "mean_basin_volumes_Å3": {"Y": 15.7, "Sc": 11.1, "Se": 31.3}}, "structure": {"cell": {"a": 3.849, "b": 12.736, "c": 13.302}, "sites": [["Y", "4c", 0, 0.1239, 0.25], ["Sc", "8f", 0, 0.3719, 0.0655], ["Se", "4a", 0, 0, 0], ["Se", "4c", 0, 0.4585, 0.25], ["Se", "8f", 0, 0.2731, 0.6177]], "relaxed_in": "r²SCAN", "starting_structure": "a calculated one from the Alexandria database"}, "ground_state": {"method": "r²SCAN", "program": "our DFT code", "energy_above_hull_meV_per_atom": 30, "magnetic_order": "none"}, "notes_on_the_results": {"notes": ["The remaining notes are on the crystal's structure and ground state.", "Another structure of this formula, one from Alexandria in space group P2/m, lies 27 meV per atom below the crystal."]}, "run_times": {"this_property": ["Our DFT code, r²SCAN single point with Bader charges (14 atoms, 324 k-points): 27 s on 16 vCPUs (Intel Xeon)."]}}